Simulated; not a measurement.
{"film": "amorphous In–Ga oxide (In:Ga = 2:1)", "defect": "one added H", "method": "Plane-wave PAW DFT in VASP 6.6.1, with the potentials In_d, Ga_d_GW, Zn, O and H, at 450 eV, in a periodic amorphous cell of about 72 metal atoms, made self-consistent at the one k-point (¼, ¼, ¼). Each run begins with a rough one in PBEsol, which in a charged cell gives a BRMIX warning, as it starts from neutral atoms. Every run is a single point at a structure that r²SCAN relaxed in our DFT code, in a cell that a learned potential had quenched. A defect's structure is a minimum from a search about one site. It needn't be the lowest there, nor its charge the stable one. The cell has one defect for about 100 O, and a uniform background cancels any charge. Its O are matched to the perfect film's by the least movement, which also names any vacant site, and a distance from the defect is from the nearest of that site and its H. r²SCAN and LAK are meta-GGAs, and HSE06 is a screened hybrid. A shift is a core electron's binding energy, as XPS sees it, less its element's mean in the perfect cell. An initial-state shift has no hole, and is that of the depth of r²SCAN's 1s level, for the metals too. A shift with the hole comes from the cost in total energy of taking an electron from one atom's O 1s, In 3d, Ga 2p or Zn 2p shell and out of the cell, while the valence electrons relax, without spin, and the atoms and the other core electrons are held. That cost less the 1s level's depth is set against its mean over eight O, or two atoms of that metal, drawn at random from the perfect cell, and the difference is added to the initial-state shift. A defect's cell is aligned with the perfect one on the levels of the half of the atoms that lie furthest from the defect. The atoms described are any hydroxyl's O, the nearest metal to any H on metal and, where electrons are trapped, the nearby metal or pair of metals whose spheres gain most s electrons in r²SCAN. Beside an H, those must also match the metals that hold the electrons in our DFT code. If that leaves no O or no metal, the most changed one is added, which is that within 4 Å whose 1s level the defect moves most, up or down. In, Ga and Zn count as bonded to O within 2.65, 2.35 and 2.5 Å, and to H within 2.45, 2.2 and 2.25, and H to O within 1.3.", "film's_making": "The film is modelled by 8 cubic, periodic and stoichiometric cells of 180 atoms, with no surface and no hydrogen of their own. A learned potential cooled each from a melt, at 10 K/ps from 1,900 to 700 K, at no pressure. r²SCAN relaxed the cells to zero pressure, though a cube keeps a shear stress of about 1 GPa, and aged them: it put a vacancy (neutral, and +2) or a proton at each O, or a hydride beside each metal atom, relaxed, undid that and relaxed again, and kept any form that was over 0.04 eV lower with no O–O or metal–metal bond. A wider search can still find lower ones. A sputtered or ALD film isn't made so, and its structure may differ.", "known_errors": "An initial-state shift can have the wrong sign beside a defect: in our first 450 or so defects, r²SCAN's hole added 0.4 to 1.0 eV at a hydroxyl, and took 0.3 to 1.0 eV from a metal with trapped electrons, 0.2 ± 0.1 from a hydride's metal and 0.1 ± 0.2 from an O beside a vacancy. Beside a charged defect that was alone, with no free carriers, the shifts would be roughly 0.2 eV higher for each positive charge and lower for each negative one, which can be 100% of them, and that isn't added. The few drawn atoms leave the zero of the shifts with a hole unsure by about 0.04 eV, or 8% of a shift of 0.5 eV. In five defects' cells, a cutoff of 600 eV or four k-points moved r²SCAN's shifts by at most 0.01 eV, or 2% of their mean size. Between gases, such shifts were within about 5% of those of PySCF with all electrons, though each metal had only two or three gases. No larger cell was tried, and no second code has repeated a film.", "lab_check": "Against hydroxyls' measured O 1s shifts in eight crystalline hydroxides and oxyhydroxides, r²SCAN's were 14% (0.16 eV) off on average, mostly too small, which passes our bar of 25%. LAK's and HSE06's were 12% off. In amorphous InGaZnO₄, ZnGa₂O₄ and ZnAl₂O₄, seven separations of O 1s from a metal's line, less the same in that metal's own oxide, were 92% (0.23 eV) off in r²SCAN, which misses that bar, though the sources themselves scatter by 0.1 to 0.3 eV. The shifts of metal–metal bonds in GaSe and InSe had the right sign and were 33% too small, but are too few for a test. No shift at a vacancy or a hydride was checked.", "series": "XPS shifts: added H atoms in amorphous In–Ga oxide (In:Ga = 2:1)", "cell": {"name": "cell 1, site 125", "atoms_with_no_defect": "In48 Ga24 O108", "side_Å": 13.25, "film's_density_g/cm³": 6.44}, "charge": "−1", "hydrogen_is": "a hydroxyl", "atoms_within_4_Å_of_the_defect_or_described_below,_by_their_numbers_in_this_cell,_xyz_in_Å": "H 180: 0.00 0.00 0.00; O 179: -0.90 0.35 -0.24; O 114: 1.47 -0.51 0.47; In 45: -2.01 -1.41 -0.24; O 178: -0.24 -1.78 -1.71; Ga 62: 1.00 -2.28 -0.30; O 125: -0.38 -2.31 1.04; In 32: 2.17 1.36 -0.33; In 36: -1.38 1.89 1.21; O 165: 0.36 2.68 0.07; O 96: 1.07 1.33 -2.29; In 35: 1.43 0.06 2.54; In 7: -0.77 2.51 -1.77; O 141: 0.16 1.77 2.69; In 5: 0.18 -0.38 -3.23; O 79: -2.64 2.22 -0.67; O 148: 3.17 1.38 1.62; O 110: 2.73 -2.50 -1.13; O 150: -1.71 1.27 -3.24; O 74: 0.02 -0.74 3.89; O 138: -3.50 -0.96 -1.65; Ga 66: -3.24 0.33 2.33", "about_this_form": ["In r²SCAN this form's highest filled level lies over the conduction edge or within 0.3 eV of it, so in a larger cell the band may take its electrons.", "Its H is bonded as at charge +1, and metals nearby trap the two further electrons. Except in Ga-rich films with no In, such forms nearly always lie over their site's form at +1 in HSE06, even with the Fermi level at the conduction edge.", "The film doesn't go back once this defect is undone, so its changes include a lasting rearrangement."], "atoms": [{"line": "O 1s of atom 179", "is": "a hydroxyl's O", "neighbours_(and_how_many_O_each_metal_has)": "In at 2.08 Å (6 O), In at 2.18 Å (5 O); H at 0.995 Å", "from_the_defect_Å": 1.0, "in_the_perfect_film": "Ga at 1.86 Å (4 O), In at 2.04 Å (5 O), In at 2.10 Å (6 O)", "moved_from_there_Å": 1.93, "initial-state_shift_in_r²SCAN_eV": 0.04, "of_which_the_change_from_the_perfect_film_eV": 0.18, "shift_with_the_hole_eV": {"r²SCAN": 0.42, "LAK": 0.5, "HSE06": 0.34}}, {"line": "Ga 2p of atom 66", "is": "a metal with a share of the trapped electrons", "neighbours": "O at 1.84, 1.90 and 1.96 Å; nearest metal In at 2.68 Å", "from_the_defect_Å": 4.01, "in_the_perfect_film": "O at 1.80, 1.82, 1.86 and 1.89 Å; nearest metal Ga at 3.10 Å", "moved_from_there_Å": 0.42, "s_electrons_gained_in_r²SCAN": 0.12, "initial-state_shift_in_r²SCAN_eV": 0.09, "of_which_the_change_from_the_perfect_film_eV": 0.03, "shift_with_the_hole_eV": {"r²SCAN": -0.53, "LAK": -0.61, "HSE06": -0.59}}], "other_atoms_within_4_Å": {"columns": "the atom (and its neighbours), its distance from the defect in Å, its initial-state shift in r²SCAN, and the change in that from the perfect film, in eV", "rows": ["O 114 (In2Ga) 1.63 -0.12 0.19", "In 45 (6 O) 2.47 0.03 -0.11", "O 178 (In3Ga) 2.48 0.06 -0.20", "Ga 62 (5 O) 2.50 -0.20 0.14", "O 125 (InGa2) 2.56 -0.38 0.08", "In 32 (6 O) 2.59 -0.26 0.17", "In 36 (5 O) 2.64 -0.38 0.11", "O 165 (In4) 2.70 -0.47 -0.26", "O 96 (In4) 2.86 0.05 0.03", "In 35 (5 O) 2.91 -0.05 0.08", "In 7 (5 O, was 6 O) 3.17 -0.03 -0.08", "O 141 (In4) 3.23 -0.15 -0.12", "In 5 (6 O) 3.26 0.00 0.04", "O 79 (In4) 3.52 -0.40 -0.18", "O 148 (In4) 3.82 -0.15 0.12", "O 110 (InGa2) 3.87 0.13 0.05", "O 150 (In4) 3.88 0.03 -0.07", "O 74 (In2Ga) 3.96 -0.52 -0.01", "O 138 (In4) 3.99 0.09 0.06"]}, "initial-state_shifts_in_r²SCAN_of_the_cell's_107_O_other_than_a_hydroxyl's": {"mean_change_from_the_perfect_film_of_the_12_within_4_Å_eV": -0.02, "greatest_eV": {"here": 0.86, "at_the_same_sites_in_the_perfect_film": 1.0}, "number_over_+0.8_eV": {"here": 1, "at_the_same_sites_in_the_perfect_film": 2}}, "rough_addition_to_the_shifts_beside_the_defect_if_it_were_alone,_with_no_background_or_free_carriers,_as_a_point_charge_in_the_film's_calculated_static_permittivity_eV": -0.17, "mean_seconds_for_one_hole_on_16_vCPUs,_with_the_last_two_starting_from_r²SCAN's_orbitals": {"the start in PBEsol": 234, "r²SCAN": 469, "LAK": 645, "HSE06": 2686}, "run_times": ["r²SCAN ground state, with core levels and field gradients, in VASP, 2 runs (180 to 181 atoms): 861 to 1,201 s each on 16 vCPUs (AMD EPYC).", "single points with a core hole in r²SCAN, then LAK, then HSE06, in VASP, 2 runs (181 atoms): 3,562 to 4,507 s each on 16 vCPUs (AMD EPYC, Intel Xeon).", "LAK ground state, with core levels and field gradients, in VASP (181 atoms): 1,002 s on 16 vCPUs (AMD EPYC).", "HSE06 ground state, with core levels and field gradients, in VASP (181 atoms): 2,909 s on 16 vCPUs (Intel Xeon)."]}